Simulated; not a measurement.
{"material": "amorphous SiO₂/largely crystalline HfO₂ with an oxide layer of 75% Sc and 25% V", "family": "dipole layers between amorphous silica and largely crystalline hafnia", "design": {"dopant": "V", "codopant": "Sc", "share": 75}, "added_cations_1e14_per_cm2": {"Sc": 5.44, "V": 1.81}, "method": "Learned potentials made this structure. NEP89 quenched the two films, and PET-MAD relaxed them, and then, with every mass set to 25 u, melted the middle of the stack at 5000 K, held it at 3200 K for 4.5 ps, cooled it to 1400 K in 9 ps and then to 100 K, and relaxed it. r²SCAN at 500 eV (PAW, Γ point, dipole correction) then relaxed it for up to 12 steps, towards 0.12 eV/Å. Atoms tagged 0 stayed where the potentials put them, and those tagged 2 moved as one body. The undoped stacks' and crystalline oxides' values were calculated beforehand in the DFT code, with the same PAW files. A threshold shift is the vacuum step of a blank, which is the same stack with a layer of HfO₂, less this stack's.", "check_against_measurements": "This method missed its check: for six elements, differences between mean shifts were 0.32 V off, where 0.25 was allowed and predicting no change gives 0.44. That supports a large change's direction, and not its size. The other quantities are unchecked. Measured with Sc alone, in other stacks: −0.05 V for a whole film of its oxide, with fixed charge taken out (Adachi et al., ECS Transactions 11(4), 157, 2007). No measured shift was compared for V.", "limits": "There is no silicon channel, gate metal or fixed charge, and the layer was put at the interface by hand. The potentials have no explicit long-range electrostatics. PET-MAD's energies favour large dipoles more than r²SCAN's do, so it probably exaggerates differences between layers. The slab's free faces can set its gap. The melt's height is fixed by an assumed volume for each oxide, which the added thickness mostly repeats.", "note": "This is one small glass. Its step scatters from glass to glass by 0.6 to 1.2 V, depending on the layer, so only the mean of many is a prediction. A state's shares are as the DFT code divides it among the atoms, and another division would give other shares.", "zero_of_the_shifts": "The blank only adds HfO₂ to HfO₂, which should shift nothing, yet its vacuum step lies 0.26 ± 0.05 V from that of the stack with no layer, for an unknown cause. So the zero of these shifts is unsure by about that much, and those from the blank were mostly more negative than the measured ones. This layer's mean shift is negative from the blank and positive from the stack with no layer, so the calculation doesn't show which way it moves a threshold.", "threshold_shift_of_all_cells_V": {"mean": -0.195, "standard_error": 0.083, "cells": 126, "mean_from_the_stack_with_no_layer": 0.074}, "r2SCAN": {"vacuum_step_hafnia_less_silica_eV": -1.879, "slab_gap_eV": 2.903, "highest_filled_state_shares": {"O": 0.94, "Si": 0.03, "Hf": 0.01, "Sc": 0.02, "V": 0.0}, "lowest_empty_state_shares": {"O": 0.28, "Si": 0.0, "Hf": 0.03, "Sc": 0.02, "V": 0.68}, "threshold_shift_V": 0.271, "largest_force_left_eV_per_angstrom": 0.068, "dopants": {"Sc": {"effective_coordination_number": 4.98, "oxygen_bond_angstrom": 2.061, "share_of_its_oxygens_on_Si": 0.26, "share_of_its_oxygens_on_Hf": 0.57}, "V": {"effective_coordination_number": 3.79, "oxygen_bond_angstrom": 1.717, "share_of_its_oxygens_on_Si": 0.0, "share_of_its_oxygens_on_Hf": 0.62}}, "Si_O_Si_bridges": 45, "oxygens_on_one_Si": 6, "O_O_bonds": 0}, "structure_from_the_learned_potentials": {"cell_angstrom": [10.5, 10.5, 29.0], "elements": "O O O Si O Si O Si O O O Si Si O Si O Si O O Si O O O Si Si O O O Si Si O Si O Si O Si O Si O Si O O Si O Si O O O O Si O O O O O O O O O O Si O Si O Si O O O O O Si O Hf Hf O Hf O O O O O O Hf O Hf Hf O Hf O Hf O O O O O Hf Hf Hf O O Hf O Hf O O O O Hf Hf O O O Hf O O O Hf O O Hf O O O Hf O O O O O O Hf O Hf O O O Hf O O Hf O O Hf O Sc V V O Sc O O Sc O O Sc Sc O O O O O O O O O Sc", "tags": "1110100110100011111010010000001110010101011001001011010100111100100011102221121221221211112211121112121211212121221211222122212121112122121212211111111111111111111111", "positions_angstrom": [[2.499, 5.926, 9.935], [3.21, 4.224, 15.031], [4.481, 0.483, 9.884], [3.048, 6.274, 8.491], [5.728, 5.957, 10.085], [3.704, 4.766, 6.026], [3.866, 1.414, 7.536], [3.279, 10.422, 10.826], [10.302, 10.426, 12.346], [5.513, 8.206, 5.411], [6.172, 4.954, 12.847], [8.765, 9.824, 6.344], [5.03, 0.634, 8.353], [2.208, 0.648, 5.588], [1.2, 0.594, 12.914], [6.472, 10.057, 12.179], [5.664, 7.272, 9.069], [0.33, 7.845, 12.177], [8.465, 1.548, 9.868], [8.962, 6.721, 6.535], [8.639, 8.922, 15.236], [8.94, 5.704, 7.815], [10.147, 10.12, 5.5], [3.302, 8.98, 13.378], [7.987, 1.631, 8.331], [7.657, 6.452, 5.565], [0.04, 3.918, 8.972], [5.44, 9.821, 7.462], [5.764, 9.775, 5.855], [8.961, 4.293, 8.611], [1.08, 1.868, 13.856], [1.295, 6.817, 12.989], [0.905, 1.374, 9.304], [3.611, 1.467, 5.936], [2.461, 5.691, 5.423], [6.774, 8.656, 11.485], [8.666, 0.412, 7.534], [8.597, 2.761, 10.972], [1.766, 6.825, 7.67], [0.949, 10.236, 9.159], [6.324, 6.992, 7.609], [8.229, 4.141, 10.081], [2.527, 4.915, 11.164], [6.371, 1.542, 8.403], [6.106, 6.777, 6.003], [8.415, 8.503, 11.596], [8.414, 3.063, 7.681], [5.112, 5.533, 5.6], [2.301, 9.642, 9.824], [1.471, 6.856, 6.061], [6.366, 8.494, 9.881], [10.265, 9.432, 9.95], [4.819, 0.511, 5.26], [1.41, 5.399, 12.225], [8.879, 8.308, 6.94], [3.987, 5.123, 11.891], [3.632, 4.993, 7.647], [3.628, 3.132, 5.614], [3.892, 9.438, 11.951], [10.208, 2.784, 11.273], [9.934, 9.054, 11.508], [5.923, 7.409, 12.177], [1.202, 9.896, 6.006], [1.726, 8.403, 5.526], [5.497, 5.885, 11.718], [1.096, 9.805, 7.61], [4.09, 7.516, 8.69], [7.354, 10.024, 5.527], [7.745, 2.461, 12.268], [2.147, 3.454, 10.569], [0.731, 2.848, 10.009], [10.402, 6.494, 5.793], [4.108, 9.45, 23.307], [9.365, 9.446, 23.319], [5.255, 0.698, 23.741], [3.299, 9.387, 19.66], [1.649, 4.139, 20.081], [0.329, 2.446, 21.922], [1.799, 0.69, 20.016], [5.581, 5.949, 21.922], [5.251, 4.2, 23.736], [6.344, 5.969, 18.142], [4.104, 5.947, 23.306], [8.111, 2.446, 21.736], [5.757, 0.715, 18.395], [1.446, 0.698, 22.204], [6.82, 4.243, 20.04], [0.514, 7.926, 18.498], [5.175, 2.237, 13.875], [7.92, 6.053, 19.463], [0.332, 9.447, 21.923], [8.106, 5.949, 21.735], [4.716, 9.481, 17.947], [6.139, 7.287, 15.93], [9.197, 4.491, 19.231], [1.441, 7.696, 22.2], [5.481, 4.068, 18.249], [3.11, 2.357, 19.621], [6.916, 7.815, 20.077], [2.815, 0.702, 23.679], [0.76, 0.718, 18.056], [0.008, 7.692, 23.734], [2.89, 5.794, 19.565], [5.251, 7.698, 23.737], [1.312, 5.987, 18.191], [7.161, 0.667, 20.019], [8.069, 0.698, 23.697], [4.789, 7.429, 17.471], [4.106, 2.447, 23.308], [4.127, 7.479, 19.433], [2.854, 5.944, 21.717], [2.005, 9.424, 18.139], [1.442, 4.196, 22.201], [2.86, 9.458, 21.719], [1.856, 2.496, 18.076], [5.586, 9.45, 21.927], [8.244, 2.683, 19.611], [4.192, 4.134, 19.817], [2.811, 4.199, 23.675], [9.363, 2.443, 23.318], [0.326, 5.944, 21.918], [9.924, 2.091, 18.82], [8.066, 7.698, 23.692], [6.696, 4.198, 22.218], [0.008, 4.194, 23.736], [4.476, 2.261, 17.956], [2.858, 2.445, 21.718], [8.084, 5.98, 14.755], [2.812, 7.7, 23.669], [9.715, 0.587, 16.575], [8.224, 9.315, 19.631], [0.818, 4.126, 16.336], [9.36, 5.944, 23.317], [4.405, 0.641, 19.912], [8.065, 4.197, 23.692], [8.115, 9.455, 21.736], [5.078, 4.064, 14.258], [0.012, 0.695, 23.739], [1.752, 7.726, 20.118], [6.7, 0.699, 22.221], [6.112, 4.447, 16.031], [5.585, 2.448, 21.928], [6.696, 7.699, 22.219], [1.872, 0.733, 16.301], [0.457, 3.978, 18.343], [7.183, 5.969, 16.131], [8.3, 10.299, 16.155], [6.948, 2.484, 18.112], [9.652, 7.215, 15.445], [2.796, 7.437, 13.173], [10.039, 9.766, 18.949], [6.715, 1.142, 13.272], [3.137, 7.466, 16.43], [0.498, 8.199, 16.524], [1.845, 2.613, 15.485], [2.355, 9.337, 15.94], [7.344, 0.797, 15.224], [4.044, 9.28, 14.745], [8.606, 6.436, 17.168], [9.354, 7.483, 19.558], [2.298, 0.899, 11.714], [1.86, 9.793, 13.746], [3.87, 5.409, 17.68], [7.422, 9.92, 17.755], [0.792, 6.481, 14.504], [2.17, 5.658, 16.128]]}, "structure_after_r2SCAN": {"cell_angstrom": [10.5, 10.5, 29.0], "elements": "O O O Si O Si O Si O O O Si Si O Si O Si O O Si O O O Si Si O O O Si Si O Si O Si O Si O Si O Si O O Si O Si O O O O Si O O O O O O O O O O Si O Si O Si O O O O O Si O Hf Hf O Hf O O O O O O Hf O Hf Hf O Hf O Hf O O O O O Hf Hf Hf O O Hf O Hf O O O O Hf Hf O O O Hf O O O Hf O O Hf O O O Hf O O O O O O Hf O Hf O O O Hf O O Hf O O Hf O Sc V V O Sc O O Sc O O Sc Sc O O O O O O O O O Sc", "tags": "1110100110100011111010010000001110010101011001001011010100111100100011102221121221221211112211121112121211212121221211222122212121112122121212211111111111111111111111", "positions_angstrom": [[2.576, 5.904, 9.957], [3.184, 4.204, 14.836], [4.494, 0.49, 9.876], [3.048, 6.274, 8.491], [5.717, 5.912, 10.016], [3.704, 4.766, 6.026], [3.866, 1.414, 7.536], [3.295, 10.394, 10.778], [10.32, 10.349, 12.271], [5.513, 8.206, 5.411], [6.303, 4.859, 12.685], [8.765, 9.824, 6.344], [5.03, 0.634, 8.353], [2.208, 0.648, 5.588], [1.211, 0.526, 12.827], [6.518, 9.99, 12.133], [5.659, 7.26, 9.048], [0.384, 7.781, 12.025], [8.48, 1.552, 9.862], [8.962, 6.721, 6.535], [8.617, 8.974, 14.954], [8.94, 5.704, 7.815], [10.147, 10.12, 5.5], [3.356, 8.912, 13.258], [7.987, 1.631, 8.331], [7.657, 6.452, 5.565], [0.04, 3.918, 8.972], [5.44, 9.821, 7.462], [5.764, 9.775, 5.855], [8.961, 4.293, 8.611], [1.052, 1.804, 13.744], [1.337, 6.78, 12.867], [0.892, 1.362, 9.294], [3.611, 1.467, 5.936], [2.461, 5.691, 5.423], [6.812, 8.59, 11.449], [8.666, 0.412, 7.534], [8.62, 2.76, 10.962], [1.766, 6.825, 7.67], [0.941, 10.231, 9.141], [6.324, 6.992, 7.609], [8.242, 4.141, 10.085], [2.583, 4.841, 11.139], [6.371, 1.542, 8.403], [6.106, 6.777, 6.003], [8.446, 8.409, 11.548], [8.414, 3.063, 7.681], [5.112, 5.533, 5.6], [2.29, 9.624, 9.801], [1.471, 6.856, 6.061], [6.384, 8.46, 9.859], [10.246, 9.401, 9.875], [4.819, 0.511, 5.26], [1.455, 5.325, 12.18], [8.879, 8.308, 6.94], [4.053, 5.012, 11.904], [3.632, 4.993, 7.647], [3.628, 3.132, 5.614], [3.941, 9.372, 11.84], [10.23, 2.778, 11.265], [9.947, 8.989, 11.421], [5.958, 7.342, 12.135], [1.202, 9.896, 6.006], [1.726, 8.403, 5.526], [5.574, 5.823, 11.639], [1.096, 9.805, 7.61], [4.09, 7.516, 8.69], [7.354, 10.024, 5.527], [7.764, 2.436, 12.251], [2.184, 3.403, 10.518], [0.735, 2.837, 9.989], [10.402, 6.494, 5.793], [4.178, 9.476, 23.024], [9.435, 9.471, 23.036], [5.325, 0.723, 23.458], [3.369, 9.396, 19.377], [1.71, 4.153, 19.806], [0.398, 2.471, 21.64], [1.847, 0.734, 19.745], [5.65, 5.974, 21.639], [5.321, 4.225, 23.453], [6.359, 5.986, 17.841], [4.174, 5.972, 23.024], [8.181, 2.471, 21.453], [5.793, 0.742, 18.106], [1.516, 0.723, 21.922], [6.856, 4.266, 19.755], [0.561, 7.944, 18.257], [5.087, 2.192, 13.661], [7.941, 6.072, 19.147], [0.401, 9.472, 21.641], [8.176, 5.974, 21.452], [4.762, 9.493, 17.67], [6.141, 7.264, 15.606], [9.224, 4.516, 18.978], [1.511, 7.721, 21.918], [5.52, 4.083, 17.951], [3.15, 2.393, 19.329], [6.96, 7.827, 19.805], [2.885, 0.727, 23.397], [0.776, 0.738, 17.833], [0.078, 7.717, 23.451], [2.95, 5.814, 19.28], [5.32, 7.723, 23.455], [1.345, 6.008, 17.941], [7.199, 0.692, 19.738], [8.139, 0.723, 23.415], [4.816, 7.453, 17.16], [4.175, 2.472, 23.026], [4.182, 7.491, 19.138], [2.924, 5.969, 21.435], [2.042, 9.442, 17.901], [1.512, 4.221, 21.919], [2.93, 9.483, 21.436], [1.891, 2.534, 17.781], [5.656, 9.476, 21.644], [8.269, 2.709, 19.332], [4.244, 4.157, 19.53], [2.881, 4.224, 23.392], [9.433, 2.468, 23.036], [0.396, 5.97, 21.636], [9.964, 2.131, 18.572], [8.135, 7.723, 23.409], [6.766, 4.223, 21.935], [0.078, 4.22, 23.454], [4.509, 2.285, 17.67], [2.928, 2.47, 21.435], [8.132, 5.985, 14.467], [2.882, 7.725, 23.387], [9.721, 0.603, 16.35], [8.268, 9.329, 19.366], [0.792, 4.158, 16.106], [9.43, 5.969, 23.035], [4.452, 0.672, 19.619], [8.135, 4.222, 23.409], [8.185, 9.48, 21.454], [5.01, 4.025, 13.977], [0.082, 0.72, 23.456], [1.822, 7.749, 19.853], [6.77, 0.724, 21.939], [6.108, 4.44, 15.73], [5.655, 2.473, 21.645], [6.765, 7.724, 21.936], [1.878, 0.725, 16.101], [0.473, 4.01, 18.096], [7.188, 5.944, 15.812], [8.307, 10.32, 15.93], [6.994, 2.504, 17.826], [9.631, 7.265, 15.215], [2.852, 7.37, 13.048], [10.094, 9.79, 18.759], [6.676, 1.113, 13.16], [3.101, 7.474, 16.239], [0.447, 8.28, 16.308], [1.838, 2.629, 15.329], [2.348, 9.344, 15.749], [7.272, 0.855, 15.12], [4.096, 9.244, 14.615], [8.595, 6.422, 16.879], [9.374, 7.498, 19.236], [2.338, 0.869, 11.674], [1.894, 9.708, 13.613], [3.901, 5.421, 17.4], [7.466, 9.894, 17.506], [0.811, 6.506, 14.374], [2.179, 5.655, 15.904]]}, "run_times": ["melt and quench of 2 cells with the learned potential PET-MAD, 64 runs (166 atoms): 2,687 to 6,491 s each on 4 vCPUs (AMD EPYC, Intel Xeon).", "r²SCAN relaxation, 128 runs (166 atoms): 112 to 1,077 s each on 16 vCPUs (AMD EPYC, Intel Xeon).", "HSE06 single point, 4 runs (166 atoms): 555 to 1,062 s each on 16 vCPUs (AMD EPYC, Intel Xeon)."]}